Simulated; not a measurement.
{"formula": "GdYRu2Si4", "space_group": "Pm", "property": "Bader charges", "method": {"name": "r²SCAN, with Bader's analysis of the density", "program": "our DFT code", "known_error": "In our tests on over 100 crystals, our DFT code's and VASP's mean charges of an element differed by 0.01 e in the median, and by about 0.3 e at most, in perchlorates, where our DFT code's match a calculation with all the electrons."}, "notes": ["Sites are numbered by element in the order of the structure's list, and are given only where an element's atoms differ by 0.05 e or more.", "A Bader charge is not an oxidation state: in a salt it's usually smaller, and in an alloy it also counts how the atoms share the space.", "Our own script averages the atoms' charges, and gives any maximum of the density on a bond between two like atoms of a non-metal or metalloid to those atoms.", "The remaining notes are on the crystal's structure and ground state.", "r²SCAN can choose the wrong magnetic order in a metal."], "caution": "Some of these results are doubtful; see the notes after them.", "values": {"mean_charges_e": null}, "structure": {"cell": {"a": 4.426, "b": 4.008, "c": 8.173, "beta": 101.72}, "sites": [["Gd", "1a", 0, 0, 0], ["Y", "1b", 0.1663, 0.5, 0.4023], ["Ru", "1a", 0.6996, 0, 0.5855], ["Ru", "1b", 0.465, 0.5, 0.8141], ["Si", "1a", 0.2472, 0, 0.6905], ["Si", "1a", 0.6165, 0, 0.2914], ["Si", "1b", 0.5485, 0.5, 0.1095], ["Si", "1b", 0.9176, 0.5, 0.7093]], "relaxed_in": "r²SCAN", "starting_structure": "a calculated one from the Open Quantum Materials Database"}, "ground_state": {"method": "r²SCAN", "program": "our DFT code", "energy_above_hull_meV_per_atom": 0, "magnetic_order": "ferromagnetic", "kind_of_order_is_decided_in_this_method": false}, "notes_on_the_results": {"notes": ["A run for this analysis departs from the ground state's: the energy differs by over 25 meV per atom and a moment differs by 6.09 μB. So one of the two isn't converged, or they are in different states. For that reason its figures, which follow, don't count as the crystal's values.", "Bader charges, in e, as each element's mean: Gd +1.52, Y +1.70, Ru −1.41 and Si −0.10.", "Where an element's atoms differ, their charges by site are: Ru1 −1.43, Ru2 −1.38, Si1 +0.50, Si2 −0.71, Si3 −0.69 and Si4 +0.50.", "The atoms' regions have mean volumes, in Å³, of: Gd 17.6, Y 15.6, Ru 20.6 and Si 16.9.", "The remaining notes are on the crystal's structure and ground state.", "The magnetic order is undecided, since the lowest states are too close to rank with confidence."]}, "run_times": {"this_property": ["Our DFT code, r²SCAN single point with Bader charges, with its SCF unconverged (8 atoms, 600 k-points, spin-polarised): 4.1 min on 16 vCPUs (Intel Xeon).", "Our DFT code, r²SCAN single point with Bader charges (8 atoms, 600 k-points, spin-polarised): 12 min on 16 vCPUs (Intel Xeon).", "Together these used 4.2 vCPU-hours."]}}